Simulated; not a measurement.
{"formula": "ScZr2Fe", "space_group": "Imm2", "property": "electric field gradients and quadrupole couplings", "method": {"name": "r²SCAN", "program": "dft", "known_error": "In our tests on 74 crystals, none a known magnet or with a U, 83 quadrupole couplings lay typically 10% from the measured ones, but small ones can be far off, and in four salts with nearly degenerate d orbitals Fe's Mössbauer splittings were mostly 1.6 to 3 times too large."}, "notes": ["The gradients are for atoms at rest. Vzz is the tensor's principal value of largest size. A coupling is the size of eQVzz/h, for the isotope's tabulated quadrupole moment Q (Stone, IAEA, INDC(NDS)-0833, 2021). A site's number counts its element's sites in the structure's order.", "The gradients are those of the magnetic state, whose order, uneven filling of the orbitals or slight distortion can give a site a gradient or an asymmetry that the structure's symmetry forbids. Where it makes a site's atoms differ, the largest is given. An NQR line leaves out the hyperfine field of that order, which would split it.", "The remaining notes are on the crystal's structure and ground state.", "r²SCAN puts the magnetic metals Cr, Fe and Co too low in energy beside many of their compounds, so one that has been made can seem unstable, most of all where that element is among its competing phases.", "r²SCAN can give a metal moments that are too large, or that the real one lacks, and can choose the wrong order."], "caution": "Some of these results are doubtful; see the notes after them.", "structure": {"cell": {"a": 3.318, "b": 4.824, "c": 9.915}, "sites": [["Sc", "2a", 0, 0, 0], ["Zr", "2a", 0, 0, 0.4127], ["Zr", "2b", 0, 0.5, 0.2075], ["Fe", "2b", 0, 0.5, 0.7123]], "relaxed_in": "r²SCAN", "starting_structure": "a calculated one from the Alexandria database"}, "values": {"sites": {"Sc": {"Vzz_1e21_V_per_m2": 3.53, "asymmetry": 0.19, "Vzz_axis": "along b", "isotope": "45Sc", "quadrupole_coupling_size_MHz": 18.8, "highest_NQR_line_MHz": 4.01}, "Zr1": {"Vzz_1e21_V_per_m2": 10.4, "asymmetry": 0.03, "isotope": "91Zr", "quadrupole_coupling_size_MHz": 44.3, "highest_NQR_line_MHz": 13.3}, "Zr2": {"Vzz_1e21_V_per_m2": -3.98, "asymmetry": 0.19, "isotope": "91Zr", "quadrupole_coupling_size_MHz": 16.9, "highest_NQR_line_MHz": 5.04}, "Fe": {"Vzz_1e21_V_per_m2": 2.06, "asymmetry": 0.69}}}, "ground_state": {"method": "r²SCAN", "program": "dft", "energy_above_hull_meV_per_atom": 119, "magnetic_order": "antiferromagnetic"}, "notes_on_the_results": {"notes": ["At Zr1, Zr2 and Fe, a coarser mesh of k-points may change the gradient by up to a quarter, or by 0.04 × 10²¹ V/m² where it is small."]}, "run_times": {"this_property": ["r²SCAN single point with electric field gradients, 2 runs (8 atoms, spin-polarised): 3.8 min (1,200 k-points) and 5.1 min (2,448 k-points) on 16 vCPUs (Intel Xeon)."]}}